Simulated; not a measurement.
{"formula": "Ca2MnAl2Si3O13", "space_group": "P2_1/m", "property": "orbital make-up of the electronic states", "method": {"name": "r²SCAN+U (U = 1.7 eV on Mn), with Löwdin's projections of the states", "program": "our DFT code", "known_error": "In our tests on eleven compounds of Cr to Ni, VASP's U, which acts on other orbitals than our DFT code's, gave the d states 1 to 9 points more of the valence edge, in one made the lowest empty state another band's, and moved the d states' centre up by up to 0.4 eV and the anion's p down by up to 0.6 in the five where those were compared, while another choice of orbitals often changes a share by 10 to 60% of itself."}, "notes": ["Our DFT code projects the states on free atoms' orbitals, made orthogonal by Löwdin's method, and our own script averages over energy, so counts and shares are approximate.", "A shell's centre is the mean energy of the middle 80% of its filled states, over all its element's atoms, and its marks are the means around their 10% and 90% points. Its count includes its share of the bonds, so a formally empty shell has one too.", "What a shell has below the lowest energy that is counted, as in the 2s bands of N, O and F, is left out, so its count can be short.", "Energies are from the valence-band top, and states are counted down to −12 eV. A shell may have gaps between its marks, so its centre is a mean and needn't be a level. Weight in a distant band can pull a mark far out, and the centre too.", "The U lowers the filled states of the shell that it acts on and raises the empty ones, so these figures depend on its size.", "The shares of the highest filled and the lowest empty state are means over any states that are degenerate with them. Those within 0.3 eV can differ, since a flatter band nearby can outweigh that state.", "The rest of the states lies in shells that aren't named, such as most elements' outer s, or in no orbital, as between the atoms. Most metals' empty p shells aren't projected on, so their neighbours' counts and shares take in part of that weight.", "The empty d shell of Ca is projected on for the shares, and not for the counts.", "The d shell of Ca is wide enough to take in part of the neighbours' states, so its weight in the filled states can be too high.", "The remaining notes are on the crystal's structure and ground state.", "In our tests on oxides, the gap in r²SCAN with a U missed measured ones by 0.5 eV on average, and was about as often too wide as too narrow.", "r²SCAN+U can choose the wrong magnetic order, or give one to a crystal that really has none."], "caution": "The crystal's structure or ground state is in some doubt; see the notes after the results.", "structure": {"cell": {"a": 8.879, "b": 5.729, "c": 10.079, "beta": 111.6}, "sites": [["Ca", "2e", 0.2203, 0.25, 0.5882], ["Ca", "2e", 0.5842, 0.25, 0.8382], ["Mn", "2a", 0, 0, 0], ["Al", "2d", 0.5, 0, 0.5], ["Al", "2e", 0.9769, 0.25, 0.2806], ["Si", "2e", 0.3027, 0.25, 0.981], ["Si", "2e", 0.6014, 0.25, 0.2652], ["Si", "2e", 0.8669, 0.25, 0.675], ["O", "2e", 0.028, 0.25, 0.1268], ["O", "2e", 0.3114, 0.25, 0.8282], ["O", "2e", 0.3699, 0.25, 0.4459], ["O", "2e", 0.4936, 0.25, 0.0919], ["O", "2e", 0.6723, 0.25, 0.6168], ["O", "2e", 0.7884, 0.25, 0.2864], ["O", "2e", 0.9428, 0.25, 0.8588], ["O", "4f", 0.0589, 0.5158, 0.3696], ["O", "4f", 0.2182, 0.0187, 0.0202], ["O", "4f", 0.4401, 0.5185, 0.6645]], "relaxed_in": "r²SCAN+U (U = 1.7 eV on Mn)", "starting_structure": "a calculated one from the Alexandria database"}, "values": {"filled_shells": {"Mn 3d": {"electrons_per_atom": 4.7, "centre_eV": -5.77, "lower_mark_eV": -7.8, "upper_mark_eV": -3.1}, "Al 3p": {"electrons_per_atom": 0.7, "centre_eV": -4.75, "lower_mark_eV": -6.9, "upper_mark_eV": -2.0}, "Si 3p": {"electrons_per_atom": 0.9, "centre_eV": -5.46, "lower_mark_eV": -7.5, "upper_mark_eV": -3.0}, "O 2p": {"electrons_per_atom": 5.2, "centre_eV": -3.8, "lower_mark_eV": -7.0, "upper_mark_eV": -1.4}}, "shares_within_0.3_eV_of_the_valence_band_top_percent": {"O 2p": 92, "Ca 3d": 3, "Al 3p": 1, "the rest": 3}, "shares_within_0.3_eV_of_the_conduction_band_bottom_percent": {"Mn 3d": 56, "O 2p": 34, "Si 3p": 1, "the rest": 9}, "shares_of_the_highest_filled_state_percent": {"O 2p": 92, "Ca 3d": 3, "Al 3p": 1, "the rest": 3}, "shares_of_the_lowest_empty_state_percent": {"Mn 3d": 58, "O 2p": 29, "Si 3p": 1, "the rest": 11}, "other_spins_edge_below_the_valence_band_top_eV": 0.01, "other_spins_edge_above_the_conduction_band_bottom_eV": 0.53, "top_and_bottom_have_opposite_spins": false}, "ground_state": {"method": "r²SCAN+U", "program": "our DFT code", "energy_above_hull_meV_per_atom": 67, "magnetic_order": "ferromagnetic", "kind_of_order_is_decided_in_this_method": false}, "notes_on_the_results": {"notes": ["The remaining notes are on the crystal's structure and ground state.", "The magnetic order is undecided, since the lowest states are too close to rank with confidence.", "The electrons with a U may settle in several states, and this is the lowest that a search found in this cell."]}, "run_times": {"this_property": ["Our DFT code, r²SCAN+U single point with density of states, 2 runs (42 atoms, 60 k-points, 420-point k-mesh for the density of states, spin-polarised): 5.9 to 8.1 min each on 16 vCPUs (AMD EPYC).", "Of these, the runs added for the analysis of the shells (methods run: r²SCAN+U) used 94 vCPU-minutes.", "Of these, the runs added for the analysis of the band edges (methods run: r²SCAN+U) used 2.2 vCPU-hours.", "A calculation may also rest on runs that weren't added for it."]}}